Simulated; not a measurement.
{"formula": "Co2CuGa3", "space_group": "P4/mmm", "property": "relaxed structure and formation energy", "method": {"name": "r²SCAN", "program": "dft", "known_error": "On magnetic metals in our tests, it missed measured formation enthalpies by 0.08 eV per atom and volumes by 2% on average. Its competing phases and elements may have used any of our builds. Put on one zero, their energies agreed within 0.13 meV per atom in nine of ten, but about one magnetic run in fifty ended in another state."}, "notes": ["A learned potential took the relaxation's first steps, and DFT finished it. No distortion of lower symmetry was looked for, except any that an order of spins or orbitals brings, so the crystal may be unstable against one.", "The hull is built from a list of measured and predicted phases of these elements, in the same method. Most of those were relaxed by a learned potential and then loosely by DFT, which in a few left the potential's cell as it was.", "In our tests the cohesive energies of 22 transition metals missed by 0.4 eV per atom on average, and a compound carries its elements' errors in proportion.", "The states at the Fermi level are averaged over about 0.1 eV.", "A label such as Ga1 counts that element's sites, in the structure's order.", "The formation energy is relative to ferromagnetic fcc Co (lower in r²SCAN than its usual form), fcc Cu and α-Ga.", "Our list of phases has no other structure of this formula, so none was compared.", "r²SCAN puts the magnetic metals Cr, Fe and Co too low in energy beside many of their compounds, so one that has been made can seem unstable, most of all where that element is among its competing phases. In our tests, the formation energies of CoSb, Co₂P, Zr₂Co, HfCo₂, FeGe, FeSi and Cr₃Si lay about 0.1 to 0.2 eV per atom above measured ones, but those of Pt's alloys with Cr or Fe (CrPt₃, FePt, FePt₃ and Fe₃Pt) lay about as far below.", "r²SCAN can give a metal moments that are too large, or that the real one lacks, and can choose the wrong order."], "caution": "Some of these results are doubtful; see the notes after them.", "values": {"formation_energy_eV_per_atom": -0.121, "energy_above_hull_meV_per_atom": 58, "cohesive_energy_eV_per_atom": 3.76, "band_gap_eV": 0.0, "states_at_fermi_level_per_eV_per_atom": 0.3, "unenhanced_sommerfeld_coefficient_mJ_per_K2_per_mol_of_atoms": 0.72, "density_g_per_cm3": 8.9, "volume_Å3_per_atom": 12.15, "magnetic_order": "antiferromagnetic", "kind_of_order_is_decided_in_this_method": true, "net_moment_μB_per_formula_unit": 0.0, "dimensions_of_bonding": 3, "is_polar": false, "nearest_neighbours_Å": {"Co–Ga": 2.46, "Cu–Ga": 2.58}, "neighbours": {"Co": "8 Ga (4 at 2.46 and 4 at 2.49 Å) and 5 Co at 2.87 Å", "Cu": "8 Ga at 2.58 Å and 4 Cu at 2.87 Å", "Ga1": "8 Co at 2.49 Å and 6 Ga (2 at 2.83 and 4 at 2.87 Å)", "Ga2": "4 Co at 2.46 Å, 4 Cu at 2.58 Å and 5 Ga (1 at 2.83 and 4 at 2.87 Å)"}, "shortest_distances_of_other_pairs_Å": {"Co–Cu": 2.99}, "lowest_mixture_of_other_formulas": [{"formula": "CoGa", "space_group": "Pm-3m", "share_of_atoms": 0.548, "formation_energy_eV_per_atom": -0.189, "structure_is_from": "the Materials Project"}, {"formula": "CoCuGa3", "space_group": "P3m1", "share_of_atoms": 0.298, "formation_energy_eV_per_atom": -0.192, "structure_is_from": "our own calculations"}, {"formula": "Cu9Ga4", "space_group": "P-43m", "share_of_atoms": 0.155, "formation_energy_eV_per_atom": -0.118, "structure_is_from": "the Materials Project"}], "energy_above_that_mixture_meV_per_atom": 58}, "structure": {"cell": {"a": 2.871, "c": 8.846}, "sites": [["Co", "2g", 0, 0, 0.3379], ["Cu", "1a", 0, 0, 0], ["Ga", "1d", 0.5, 0.5, 0.5], ["Ga", "2h", 0.5, 0.5, 0.1801]], "relaxed_in": "r²SCAN", "before_relaxation": {"source": "a calculated one from the Alexandria database", "space_group": "P4/mmm", "cell": {"a": 2.887, "c": 9.051}, "sites": [["Co", "2g", 0, 0, 0.3388], ["Cu", "1a", 0, 0, 0], ["Ga", "1d", 0.5, 0.5, 0.5], ["Ga", "2h", 0.5, 0.5, 0.1803]]}}, "notes_on_the_results": {"notes": ["Against the structure on which the magnetic orders were first compared, the lowest one's relaxation strains the crystal by up to 3.4% and shifts atoms by up to 0.04 Å."]}, "run_times": {"relaxation_and_ground_state": ["The learned potential PET-OMat, first guess at the structure, which DFT may not use (6 atoms): 8 s on 4 vCPUs (AMD EPYC).", "r²SCAN single point, 14 runs: from 6 s (6 atoms, 128 k-points, spin-polarised) to 41 s (12 atoms, 392 k-points, spin-polarised, light settings) on 4 vCPUs, summing to 4.8 min.", "r²SCAN single point, 7 runs (spin-polarised): from 10 s (12 atoms, 300 k-points, light settings) to 42 s (24 atoms, 192 k-points, light settings) on 16 vCPUs (AMD EPYC), summing to 2.0 min.", "r²SCAN relaxation, 3 runs (6 atoms, 486 k-points, spin-polarised): from 15 s (2 steps) to 30 s (6 steps) on 4 vCPUs (AMD EPYC), summing to 67 s.", "r²SCAN relaxation, 6 runs (12 atoms, spin-polarised): from 15 s (324 k-points, 6 steps) to 28 s (270 k-points, 7 steps) on 16 vCPUs, summing to 2.1 min.", "r²SCAN single point, 2 runs (12 atoms, spin-polarised, light settings): 37 s (294 k-points) and 60 s (400 k-points) on 4 vCPUs.", "r²SCAN single point with band energies (6 atoms, 1,152 k-points, bands at 288 k-points, spin-polarised): 18 s on 16 vCPUs (AMD EPYC).", "Together these used 1.7 vCPU-hours."]}}